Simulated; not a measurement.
{"formula": "LaAu2Al", "space_group": "Pnma", "property": "orbital make-up of the electronic states", "method": {"name": "r²SCAN, with Löwdin's projections of the states", "program": "our DFT code", "known_error": "In our tests on 61 crystals, our DFT code and VASP agreed within 0.05 eV on a centre and 1 point on a share nine times in ten, but another choice of orbitals often changes a share by 10 to 60% of itself, and typically moves a centre by 0.1 eV, or by 0.3 for an early metal's d and 0.7 for a metal's p."}, "notes": ["Our DFT code projects the states on free atoms' orbitals, made orthogonal by Löwdin's method, and our own script averages over energy, so counts and shares are approximate.", "A shell's centre is the mean energy of the middle 80% of its filled states, over all its element's atoms, and its marks are the means around their 10% and 90% points. Its count includes its share of the bonds, so a formally empty shell has one too.", "Energies are from the Fermi level, and states are counted down to −12 eV, or −17 for La 5d and Al 3p. A shell may have gaps between its marks, so its centre is a mean and needn't be a level. Weight in a distant band can pull a mark far out, and the centre too.", "Densities of states are of both spins, and are converged to about 5%, except beside narrow peaks and in dips. Those at the Fermi level are averaged over about 0.1 eV, so beside a steep edge they take in its tail.", "The rest of the states lies in shells that aren't named, such as most elements' outer s, or in no orbital, as between the atoms. Most metals' empty p shells aren't projected on, so their neighbours' counts and shares take in part of that weight.", "The d shell of La is wide enough to take in part of the neighbours' states, so its weight in the filled states and at the Fermi level can be too high.", "The f shell of La is empty in the free atom, so its count is mixed in from other states, and its weight in the filled states and at the Fermi level depends much on the projection.", "These states are calculated without spin–orbit coupling, which would split Au 5d."], "values": {"filled_shells": {"La 5d": {"electrons_per_atom": 2.2, "centre_eV": -2.67, "lower_mark_eV": -6.4, "upper_mark_eV": -0.2}, "La 4f": {"electrons_per_atom": 0.2, "centre_eV": -2.33, "lower_mark_eV": -5.6, "upper_mark_eV": -0.2}, "Au 5d": {"electrons_per_atom": 9.6, "centre_eV": -5.06, "lower_mark_eV": -6.2, "upper_mark_eV": -3.9}, "Al 3p": {"electrons_per_atom": 2.4, "centre_eV": -3.03, "lower_mark_eV": -6.5, "upper_mark_eV": -0.4}}, "states_at_the_fermi_level_per_eV_per_atom": 0.61, "mean_states_per_eV_per_atom_in_ranges_from_the_fermi_level": {"−1.5 to 0 eV": 0.46, "−0.3 to 0 eV": 0.69, "0 to 0.3 eV": 0.44, "0 to 1.5 eV": 0.52}, "shares_at_the_fermi_level_percent": {"La 5d": 39, "Al 3p": 26, "Au 5d": 8, "La 4f": 4, "the rest": 22}, "states_at_the_fermi_level_per_eV_per_atom_of_its_element": {"La 5d": 0.96, "La 4f": 0.1, "Au 5d": 0.097, "Al 3p": 0.64}}, "structure": {"cell": {"a": 8.303, "b": 7.062, "c": 5.93}, "sites": [["La", "4c", 0.0497, 0.25, 0.154], ["Au", "8d", 0.1754, 0.0495, 0.6086], ["Al", "4c", 0.3827, 0.25, 0.8493]], "relaxed_in": "r²SCAN", "starting_structure": "a calculated one from the Alexandria database"}, "ground_state": {"method": "r²SCAN", "program": "our DFT code", "energy_above_hull_meV_per_atom": 65, "magnetic_order": "none"}, "notes_on_the_results": {"notes": ["Within 1.5 eV of the Fermi level the density of states, per eV and atom and averaged over about 0.1 eV, is highest (0.83) at the upper end of that range. Within 1.5 eV of the Fermi level it is lowest (0.33) at the lower end of that range."]}, "run_times": {"this_property": ["Our DFT code, r²SCAN single point with density of states (16 atoms, 150 k-points, 880-point k-mesh for the density of states): 43 s on 16 vCPUs (AMD EPYC)."]}}